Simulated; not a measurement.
{"material": "TaC on AlN(10-10)", "family": "contacts to nitride semiconductors", "design": {"semiconductor": "AlN", "face": "(10-10)", "contact": "TaC"}, "name": "TaC on AlN(10-10)", "semiconductor": "AlN", "semiconductor_face": "(10-10)", "contact": "TaC", "contact_structure": "rock salt", "contact_space_group": "Fm-3m", "spin": "none, so any magnetic order is left out", "terminating_element": null, "segregated_element": null, "method": "Periodic cells of alternating semiconductor and contact, each with two interfaces and its own orientation of the contact, which takes the strain. The learned potential PET-MAD chose each cell's endings and arrangement. Our DFT code then relaxed all but the semiconductor's middle in r²SCAN (PAW, 480 eV). A barrier joins r²SCAN's Fermi level to the bulk's HSE06 band edges through the electrostatic potential in that middle, with spin–orbit coupling in the valence edge. It and the interface energy are means of the cell's two interfaces. The interface energy is against the bulk semiconductor and the strained contact, whose strain energy is the learned potential's, at the chemical potentials given, which are in the middle of any range that is left free, and against the pure element for any added atoms. That with no reservoir has each cell at the potentials that favour it least, of those that the two crystals allow. A relaxation has settled once its forces are under 0.12 eV/Å and the next step promises under 0.03 eV, or once they are under 0.35 eV/Å and two steps have gained under 0.03 eV.", "check_against_measurements": {"summary": "This method failed its comparison with measurements on such contacts. Against published electron barriers of 13 contacts on GaN and AlN, it was 1.16 eV off (root mean square), though studies of n-type and p-type layers differ by more than that among themselves. Within one study, the difference between two contacts was 1.00 eV off, which is worse than the 0.42 eV of predicting none. AlGaN₂, BN, most compounds and interface energies are unchecked. That comparison came before the search was made to favour stoichiometric faces, and a rerun of most of its cases was still worse than predicting none. The calculated gaps of GaN and AlN are 3.15 and 5.61 eV, against a measured 3.43 (Liu et al., MRS Proceedings) and 6.02 (Physical Review B 82, 075208, 2010). So these values are this method's, and aren't known to be a real contact's.", "properties": {}}, "notes": ["every interface is clean and at 0 K; the search lets the outer 3 to 4 Å of each crystal mix, which for a reactive metal can take up most or all of the contact, as that may be only 11 Å thick", "the search is short and can miss the lowest arrangement, and the barriers have no image lowering or band bending", "the k-mesh is shifted to leave out the zone's centre, so states at a band's very edge aren't sampled; a negative barrier means that the Fermi level lies in the band, and its size is rough", "VASP supplied the band edges' small steps from the k-mesh to the true extrema, and the spin–orbit shift", "in choosing the cells, any more or less N than a stoichiometric face has was priced at whichever end of the semiconductor's range of chemical potentials favours it least"], "electron_barrier_eV": 2.52, "hole_barrier_eV": 3.08, "hse06_band_gap_eV": 5.61, "interface_energy_J_per_m2": 2.58, "interface_energy_with_no_reservoir_J_per_m2": 2.78, "values_are": "means over the cells", "cells_without_a_result": 0, "barrier_standard_error_eV": 0.23, "barrier_standard_error_is": "from these cells' scatter", "chemical_potentials_against_the_elements_eV": {"Al": -1.63, "N": -1.63, "Ta": -0.74, "C": -0.74}, "cells": [{"contact_face": "(311)", "contact_strains_percent": [-1.6, -4.9], "area_angstrom2": 61.8, "formula": "C32Al72N72Ta36", "electron_barrier_eV": 2.3, "hole_barrier_eV": 3.31, "interface_energy_J_per_m2": 2.31, "rough_electron_barriers_at_the_semiconductors_upper_and_lower_faces_from_the_field_in_its_middle_eV": [2.22, 2.37], "k_mesh": [4, 4, 1], "largest_force_eV_per_angstrom": 0.114, "relaxation_settled": true, "thickest_mixed_layer_angstrom": 0.0, "contact_atoms": 68, "contact_atoms_over_3.6_angstrom_from_the_semiconductors": 44, "structure_from_the_learned_potential": {"lattice_angstrom": [[6.212, 0.0, 0.0], [0.0, 9.947, 0.0], [1.549, -0.185, 36.917]], "species": ["Ta", "Ta", "Ta", "Ta", "C", "C", "C", "C", "Ta", "Ta", "Ta", "Ta", "C", "C", "C", "C", "Ta", "Ta", "Ta", "Ta", "Al", "Al", "Al", "Al", "N", "N", "N", "N", "N", "N", "N", "N", "Al", "Al", "Al", "Al", "Al", "Al", "Al", "Al", "N", "N", "N", "N", "N", "N", "N", "N", "Al", "Al", "Al", "Al", "Al", "N", "Al", "N", "Al", "N", "Al", "N", "Al", "N", "Al", "N", "Al", "N", "Al", "N", "Al", "N", "Al", "N", "Al", "N", "Al", "N", "Al", "N", "Al", "N", "Al", "N", "Al", "N", "Al", "N", "Al", "N", "Al", "N", "Al", "N", "Al", "N", "Al", "N", "Al", "N", "Al", "N", "Al", "N", "Al", "N", "Al", "N", "Al", "N", "Al", "N", "Al", "N", "Al", "N", "Al", "N", "Al", "N", "Al", "N", "Al", "N", "Al", "N", "Al", "N", "Al", "N", "Al", "N", "Al", "N", "Al", "Al", "Al", "Al", "N", "N", "N", "N", "N", "N", "N", "N", "Al", "Al", "Al", "Al", "Al", "Al", "Al", "Al", "N", "N", "N", "N", "N", "N", "N", "N", "Al", "Al", "Al", "Al", "Ta", "Ta", "Ta", "Ta", "C", "C", "C", "C", "Ta", "Ta", "Ta", "Ta", "C", "C", "C", "C", "Ta", "Ta", "Ta", "Ta", "C", "C", "C", "C", "Ta", "Ta", "Ta", "Ta", "C", "C", "C", "C", "Ta", "Ta", "Ta", "Ta", "C", "C", "C", "C", "Ta", "Ta", "Ta", "Ta", "C", "C", "C", "C"], "cartesian_positions_angstrom": [[4.662, 7.19, -15.755], [1.556, 7.19, -15.755], [6.214, 2.188, -15.635], [3.108, 2.188, -15.635], [3.108, 8.569, -15.073], [6.214, 8.569, -15.073], [1.556, 3.53, -14.871], [4.661, 3.53, -14.871], [4.66, 9.954, -14.361], [1.554, 9.954, -14.361], [3.108, 4.996, -14.321], [6.214, 4.996, -14.321], [1.554, 6.348, -13.586], [4.66, 6.348, -13.586], [3.108, 1.199, -13.332], [0.002, 1.199, -13.332], [3.108, 7.659, -13.146], [6.214, 7.659, -13.146], [1.555, 2.655, -12.951], [4.661, 2.655, -12.951], [-0.001, 0.122, -11.338], [3.105, 0.122, -11.338], [3.106, 4.928, -11.305], [0.0, 4.928, -11.305], [3.106, 3.042, -11.153], [0.0, 3.042, -11.153], [0.0, 8.148, -11.17], [3.106, 8.148, -11.17], [4.657, 0.602, -10.376], [1.551, 0.602, -10.376], [1.553, 5.562, -10.376], [4.659, 5.562, -10.376], [4.659, 7.47, -10.309], [1.553, 7.47, -10.309], [1.553, 2.471, -10.181], [4.659, 2.471, -10.181], [4.658, 9.93, -8.53], [1.552, 9.93, -8.53], [4.658, 4.998, -8.529], [1.552, 4.998, -8.529], [1.552, 8.041, -8.536], [4.658, 8.041, -8.536], [1.552, 3.095, -8.472], [4.658, 3.095, -8.472], [-0.001, 0.594, -7.652], [3.105, 0.594, -7.652], [-0.001, 5.573, -7.643], [3.105, 5.573, -7.643], [-0.001, 7.464, -7.617], [3.105, 7.464, -7.617], [-0.001, 2.493, -7.579], [3.105, 2.493, -7.579], [3.106, 0.01, -5.823], [3.106, 8.061, -5.842], [3.106, 4.991, -5.822], [3.106, 3.09, -5.822], [6.212, 0.01, -5.823], [6.212, 8.061, -5.842], [6.212, 4.991, -5.822], [6.212, 3.09, -5.823], [1.553, 7.475, -4.931], [1.553, 5.576, -4.931], [1.553, 2.501, -4.931], [1.553, 0.602, -4.931], [4.659, 7.475, -4.931], [4.659, 5.576, -4.931], [4.659, 2.501, -4.931], [4.659, 0.602, -4.931], [4.659, 0.014, -3.138], [4.659, 8.062, -3.138], [4.659, 4.988, -3.138], [4.659, 3.089, -3.138], [1.553, 0.014, -3.138], [1.553, 8.062, -3.138], [1.553, 4.988, -3.138], [1.553, 3.089, -3.138], [3.106, 7.475, -2.242], [3.106, 5.576, -2.242], [3.106, 2.501, -2.242], [3.106, 0.602, -2.242], [6.212, 7.475, -2.242], [6.212, 5.576, -2.242], [6.212, 2.501, -2.242], [6.212, 0.602, -2.242], [6.212, 0.014, -0.448], [6.212, 8.062, -0.448], [6.212, 4.988, -0.448], [6.212, 3.089, -0.448], [3.106, 0.014, -0.448], [3.106, 8.062, -0.448], [3.106, 4.988, -0.448], [3.106, 3.089, -0.448], [4.659, 7.475, 0.448], [4.659, 5.576, 0.448], [4.659, 2.501, 0.448], [4.659, 0.602, 0.448], [1.553, 7.475, 0.448], [1.553, 5.576, 0.448], [1.553, 2.501, 0.448], [1.553, 0.602, 0.448], [1.553, 0.014, 2.242], [1.553, 8.062, 2.242], [1.553, 4.988, 2.242], [1.553, 3.089, 2.242], [4.659, 0.014, 2.242], [4.659, 8.062, 2.242], [4.659, 4.988, 2.242], [4.659, 3.089, 2.242], [6.212, 7.475, 3.138], [6.212, 5.576, 3.138], [6.212, 2.501, 3.138], [6.212, 0.602, 3.138], [3.106, 7.475, 3.138], [3.106, 5.576, 3.138], [3.106, 2.501, 3.138], [3.106, 0.602, 3.138], [3.106, 0.014, 4.931], [3.106, 8.062, 4.931], [3.106, 4.988, 4.931], [3.106, 3.089, 4.931], [6.212, 0.014, 4.931], [6.212, 8.062, 4.931], [6.212, 4.988, 4.931], [6.212, 3.089, 4.931], [1.553, 7.471, 5.817], [1.553, 5.573, 5.839], [1.553, 2.504, 5.823], [1.553, 0.606, 5.83], [4.659, 7.471, 5.817], [4.658, 5.573, 5.839], [4.659, 2.504, 5.823], [4.658, 0.606, 5.83], [4.66, 9.956, 7.589], [1.554, 9.956, 7.589], [1.554, 4.978, 7.613], [4.659, 4.978, 7.613], [4.661, 8.058, 7.636], [1.555, 8.058, 7.636], [4.659, 3.084, 7.653], [1.554, 3.084, 7.653], [3.107, 0.612, 8.493], [0.001, 0.612, 8.493], [3.106, 5.555, 8.522], [0.0, 5.555, 8.522], [3.108, 7.448, 8.508], [0.002, 7.448, 8.508], [0.001, 2.508, 8.536], [3.106, 2.508, 8.536], [3.109, 9.931, 10.211], [0.003, 9.931, 10.211], [3.106, 5.011, 10.302], [6.212, 5.011, 10.302], [0.005, 8.065, 10.322], [3.111, 8.065, 10.323], [6.211, 3.092, 10.406], [3.106, 3.092, 10.406], [1.553, 5.65, 11.149], [4.659, 5.65, 11.149], [1.554, 0.578, 11.184], [4.66, 0.578, 11.184], [4.665, 7.632, 11.303], [1.559, 7.632, 11.303], [1.552, 2.492, 11.332], [4.658, 2.492, 11.332], [3.095, 0.466, 13.01], [6.201, 0.466, 13.01], [1.551, 5.456, 13.171], [4.657, 5.456, 13.171], [1.547, 1.9, 13.484], [4.653, 1.9, 13.484], [3.103, 6.744, 13.645], [6.209, 6.744, 13.645], [1.549, 8.095, 14.359], [4.655, 8.095, 14.359], [3.101, 3.146, 14.401], [6.207, 3.146, 14.401], [3.102, 9.538, 14.954], [6.208, 9.538, 14.954], [1.549, 4.509, 15.134], [4.655, 4.509, 15.134], [4.655, 0.942, 15.701], [1.549, 0.942, 15.701], [3.103, 5.89, 15.797], [6.209, 5.89, 15.797], [6.208, 2.311, 16.408], [3.102, 2.311, 16.408], [1.549, 7.296, 16.413], [4.655, 7.296, 16.413], [4.656, 3.673, 17.131], [1.55, 3.673, 17.131], [6.208, 8.702, 17.02], [3.102, 8.702, 17.02], [1.549, 10.062, 17.757], [4.655, 10.062, 17.757], [3.103, 5.042, 17.864], [6.209, 5.042, 17.864], [6.208, 1.473, 18.491], [3.103, 1.473, 18.491], [1.55, 6.447, 18.483], [4.656, 6.447, 18.483], [3.103, 7.854, 19.111], [6.209, 7.854, 19.111], [4.656, 2.831, 19.226], [1.55, 2.831, 19.226], [1.55, 9.222, 19.849], [4.656, 9.222, 19.849], [3.104, 4.187, 19.97], [6.21, 4.187, 19.97], [4.657, 5.601, 20.554], [1.551, 5.601, 20.554], [6.21, 0.641, 20.561], [3.104, 0.641, 20.561]]}, "structure_relaxed_in_r2scan": {"lattice_angstrom": [[6.212, 0.0, 0.0], [0.0, 9.947, 0.0], [1.55, -0.304, 36.851]], "species": ["Ta", "Ta", "Ta", "Ta", "C", "C", "C", "C", "Ta", "Ta", "Ta", "Ta", "C", "C", "C", "C", "Ta", "Ta", "Ta", "Ta", "Al", "Al", "Al", "Al", "N", "N", "N", "N", "N", "N", "N", "N", "Al", "Al", "Al", "Al", "Al", "Al", "Al", "Al", "N", "N", "N", "N", "N", "N", "N", "N", "Al", "Al", "Al", "Al", "Al", "N", "Al", "N", "Al", "N", "Al", "N", "Al", "N", "Al", "N", "Al", "N", "Al", "N", "Al", "N", "Al", "N", "Al", "N", "Al", "N", "Al", "N", "Al", "N", "Al", "N", "Al", "N", "Al", "N", "Al", "N", "Al", "N", "Al", "N", "Al", "N", "Al", "N", "Al", "N", "Al", "N", "Al", "N", "Al", "N", "Al", "N", "Al", "N", "Al", "N", "Al", "N", "Al", "N", "Al", "N", "Al", "N", "Al", "N", "Al", "N", "Al", "N", "Al", "N", "Al", "N", "Al", "N", "Al", "N", "Al", "Al", "Al", "Al", "N", "N", "N", "N", "N", "N", "N", "N", "Al", "Al", "Al", "Al", "Al", "Al", "Al", "Al", "N", "N", "N", "N", "N", "N", "N", "N", "Al", "Al", "Al", "Al", "Ta", "Ta", "Ta", "Ta", "C", "C", "C", "C", "Ta", "Ta", "Ta", "Ta", "C", "C", "C", "C", "Ta", "Ta", "Ta", "Ta", "C", "C", "C", "C", "Ta", "Ta", "Ta", "Ta", "C", "C", "C", "C", "Ta", "Ta", "Ta", "Ta", "C", "C", "C", "C", "Ta", "Ta", "Ta", "Ta", "C", "C", "C", "C"], "cartesian_positions_angstrom": [[4.66, 7.204, -15.702], [1.554, 7.204, -15.702], [6.213, 2.227, -15.667], [3.107, 2.227, -15.667], [3.107, 8.606, -15.031], [6.213, 8.606, -15.031], [1.554, 3.592, -14.891], [4.66, 3.592, -14.891], [4.66, 10.027, -14.366], [1.554, 10.027, -14.366], [3.107, 5.038, -14.299], [6.213, 5.038, -14.299], [1.554, 6.406, -13.566], [4.66, 6.406, -13.566], [3.107, 1.25, -13.338], [0.001, 1.25, -13.338], [3.107, 7.702, -13.125], [6.213, 7.702, -13.125], [1.554, 2.714, -12.987], [4.66, 2.714, -12.987], [0.0, 0.105, -11.335], [3.106, 0.105, -11.335], [3.106, 4.941, -11.316], [0.0, 4.941, -11.316], [3.106, 3.054, -11.145], [-0.0, 3.054, -11.145], [0.0, 8.146, -11.108], [3.106, 8.146, -11.108], [4.659, 0.623, -10.356], [1.553, 0.623, -10.356], [1.553, 5.577, -10.373], [4.659, 5.577, -10.373], [4.659, 7.482, -10.311], [1.553, 7.482, -10.311], [1.553, 2.484, -10.2], [4.659, 2.484, -10.2], [4.659, 9.942, -8.555], [1.553, 9.942, -8.555], [4.659, 5.009, -8.552], [1.553, 5.009, -8.552], [1.553, 8.053, -8.507], [4.659, 8.053, -8.507], [1.553, 3.108, -8.466], [4.659, 3.108, -8.466], [0.0, 0.602, -7.644], [3.106, 0.602, -7.644], [0.0, 5.579, -7.638], [3.106, 5.579, -7.638], [0.0, 7.475, -7.62], [3.106, 7.475, -7.62], [-0.0, 2.501, -7.592], [3.106, 2.501, -7.592], [3.106, 0.013, -5.839], [3.106, 8.063, -5.826], [3.106, 4.993, -5.837], [3.106, 3.093, -5.815], [6.212, 0.013, -5.839], [6.212, 8.063, -5.826], [6.212, 4.993, -5.838], [6.212, 3.093, -5.815], [1.553, 7.475, -4.931], [1.553, 5.576, -4.931], [1.553, 2.501, -4.931], [1.553, 0.602, -4.931], [4.659, 7.475, -4.931], [4.659, 5.576, -4.931], [4.659, 2.501, -4.931], [4.659, 0.602, -4.931], [4.659, 0.014, -3.138], [4.659, 8.062, -3.138], [4.659, 4.988, -3.138], [4.659, 3.089, -3.138], [1.553, 0.014, -3.138], [1.553, 8.062, -3.138], [1.553, 4.988, -3.138], [1.553, 3.089, -3.138], [3.106, 7.475, -2.242], [3.106, 5.576, -2.242], [3.106, 2.501, -2.242], [3.106, 0.602, -2.242], [6.212, 7.475, -2.242], [6.212, 5.576, -2.242], [6.212, 2.501, -2.242], [6.212, 0.602, -2.242], [6.212, 0.014, -0.448], [6.212, 8.062, -0.448], [6.212, 4.988, -0.448], [6.212, 3.089, -0.448], [3.106, 0.014, -0.448], [3.106, 8.062, -0.448], [3.106, 4.988, -0.448], [3.106, 3.089, -0.448], [4.659, 7.475, 0.448], [4.659, 5.576, 0.448], [4.659, 2.501, 0.448], [4.659, 0.602, 0.448], [1.553, 7.475, 0.448], [1.553, 5.576, 0.448], [1.553, 2.501, 0.448], [1.553, 0.602, 0.448], [1.553, 0.014, 2.242], [1.553, 8.062, 2.242], [1.553, 4.988, 2.242], [1.553, 3.089, 2.242], [4.659, 0.014, 2.242], [4.659, 8.062, 2.242], [4.659, 4.988, 2.242], [4.659, 3.089, 2.242], [6.212, 7.475, 3.138], [6.212, 5.576, 3.138], [6.212, 2.501, 3.138], [6.212, 0.602, 3.138], [3.106, 7.475, 3.138], [3.106, 5.576, 3.138], [3.106, 2.501, 3.138], [3.106, 0.602, 3.138], [3.106, 0.014, 4.931], [3.106, 8.062, 4.931], [3.106, 4.988, 4.931], [3.106, 3.089, 4.931], [6.212, 0.014, 4.931], [6.212, 8.062, 4.931], [6.212, 4.988, 4.931], [6.212, 3.089, 4.931], [1.553, 7.473, 5.832], [1.553, 5.576, 5.826], [1.553, 2.505, 5.838], [1.553, 0.606, 5.822], [4.659, 7.473, 5.832], [4.659, 5.576, 5.826], [4.659, 2.505, 5.838], [4.659, 0.606, 5.822], [4.659, 9.964, 7.604], [1.553, 9.964, 7.604], [1.553, 4.987, 7.618], [4.659, 4.987, 7.618], [4.659, 8.065, 7.631], [1.553, 8.065, 7.631], [4.659, 3.09, 7.644], [1.553, 3.09, 7.644], [3.106, 0.621, 8.489], [-0.0, 0.621, 8.489], [3.106, 5.566, 8.501], [-0.0, 5.566, 8.501], [3.106, 7.456, 8.528], [-0.0, 7.456, 8.528], [-0.0, 2.519, 8.555], [3.106, 2.519, 8.555], [3.106, 9.953, 10.235], [0.0, 9.953, 10.235], [3.105, 5.004, 10.31], [6.211, 5.004, 10.31], [-0.0, 8.088, 10.319], [3.106, 8.088, 10.319], [6.212, 3.099, 10.385], [3.106, 3.099, 10.385], [1.552, 5.659, 11.094], [4.658, 5.659, 11.094], [1.553, 0.598, 11.179], [4.659, 0.598, 11.179], [4.659, 7.594, 11.276], [1.553, 7.594, 11.276], [1.553, 2.519, 11.34], [4.658, 2.519, 11.34], [3.103, 0.501, 13.032], [6.209, 0.501, 13.032], [1.551, 5.452, 13.154], [4.657, 5.452, 13.154], [1.55, 1.911, 13.486], [4.656, 1.911, 13.486], [3.104, 6.763, 13.594], [6.21, 6.763, 13.594], [1.551, 8.1, 14.345], [4.657, 8.1, 14.345], [3.104, 3.145, 14.375], [6.21, 3.145, 14.375], [3.104, 9.542, 14.937], [6.21, 9.542, 14.937], [1.551, 4.531, 15.083], [4.656, 4.531, 15.083], [4.657, 0.971, 15.69], [1.551, 0.971, 15.69], [3.104, 5.931, 15.746], [6.209, 5.931, 15.746], [6.209, 2.312, 16.402], [3.104, 2.312, 16.402], [1.551, 7.295, 16.397], [4.656, 7.295, 16.397], [4.656, 3.673, 17.066], [1.55, 3.673, 17.066], [6.209, 8.687, 16.995], [3.104, 8.687, 16.995], [1.55, 10.031, 17.727], [4.656, 10.031, 17.727], [3.104, 5.032, 17.805], [6.209, 5.032, 17.805], [6.209, 1.435, 18.464], [3.103, 1.435, 18.464], [1.55, 6.427, 18.434], [4.656, 6.427, 18.434], [3.104, 7.802, 19.09], [6.209, 7.802, 19.09], [4.656, 2.814, 19.16], [1.55, 2.814, 19.16], [1.551, 9.155, 19.831], [4.656, 9.155, 19.831], [3.104, 4.151, 19.906], [6.21, 4.151, 19.906], [4.656, 5.541, 20.48], [1.55, 5.541, 20.48], [6.209, 0.574, 20.486], [3.104, 0.574, 20.486]]}}, {"contact_face": "(100)", "contact_strains_percent": [5.1, -1.6], "area_angstrom2": 61.8, "formula": "C36Al72N72Ta36", "electron_barrier_eV": 2.75, "hole_barrier_eV": 2.86, "interface_energy_J_per_m2": 2.85, "k_mesh": [4, 4, 1], "largest_force_eV_per_angstrom": 0.098, "relaxation_settled": true, "thickest_mixed_layer_angstrom": 0.0, "contact_atoms": 72, "contact_atoms_over_3.6_angstrom_from_the_semiconductors": 48, "structure_from_the_learned_potential": {"lattice_angstrom": [[6.212, 0.0, 0.0], [0.0, 9.947, 0.0], [-0.031, -0.854, 38.14]], "species": ["C", "C", "C", "C", "Ta", "Ta", "C", "C", "Ta", "Ta", "Ta", "Ta", "Ta", "Ta", "C", "C", "Ta", "Ta", "C", "C", "Ta", "Ta", "C", "C", "N", "N", "N", "N", "Al", "Al", "Al", "Al", "Al", "Al", "N", "N", "Al", "Al", "N", "N", "N", "N", "Al", "Al", "N", "N", "Al", "Al", "Al", "Al", "N", "N", "N", "N", "Al", "Al", "Al", "N", "Al", "N", "Al", "N", "Al", "N", "Al", "N", "Al", "N", "Al", "N", "Al", "N", "Al", "N", "Al", "N", "Al", "N", "Al", "N", "Al", "N", "Al", "N", "Al", "N", "Al", "N", "Al", "N", "Al", "N", "Al", "N", "Al", "N", "Al", "N", "Al", "N", "Al", "N", "Al", "N", "Al", "N", "Al", "N", "Al", "N", "Al", "N", "Al", "N", "Al", "N", "Al", "N", "Al", "N", "Al", "N", "Al", "N", "Al", "N", "Al", "N", "Al", "N", "Al", "N", "Al", "N", "Al", "N", "Al", "Al", "N", "N", "N", "N", "Al", "Al", "Al", "Al", "N", "N", "Al", "Al", "N", "N", "N", "N", "Al", "Al", "N", "N", "Al", "Al", "Al", "Al", "Al", "Al", "N", "N", "N", "N", "C", "C", "Ta", "Ta", "C", "C", "Ta", "Ta", "C", "C", "Ta", "Ta", "Ta", "Ta", "Ta", "Ta", "C", "C", "Ta", "Ta", "C", "C", "C", "C", "Ta", "C", "Ta", "C", "Ta", "C", "Ta", "C", "Ta", "C", "Ta", "C", "Ta", "C", "Ta", "C", "Ta", "C", "Ta", "C", "Ta", "C", "Ta", "C"], "cartesian_positions_angstrom": [[6.224, 5.546, -15.82], [3.118, 5.546, -15.82], [3.118, 8.894, -15.699], [6.224, 8.894, -15.699], [4.67, 7.312, -15.855], [1.564, 7.312, -15.855], [6.224, 2.21, -15.62], [3.118, 2.21, -15.62], [1.564, 3.779, -15.766], [4.67, 3.779, -15.766], [1.566, 0.589, -15.584], [4.672, 0.589, -15.584], [6.224, 5.588, -13.828], [3.118, 5.588, -13.828], [1.563, 7.141, -13.592], [4.669, 7.141, -13.592], [3.114, 8.707, -13.49], [6.22, 8.707, -13.49], [1.562, 4.002, -13.47], [4.668, 4.002, -13.47], [6.22, 2.366, -13.393], [3.114, 2.367, -13.393], [1.568, 0.566, -13.206], [4.673, 0.566, -13.206], [6.212, 8.26, -11.305], [3.106, 8.26, -11.305], [3.106, 2.897, -11.193], [6.212, 2.897, -11.193], [-0.002, 4.765, -11.122], [3.104, 4.765, -11.122], [-0.007, 0.173, -11.113], [3.099, 0.173, -11.113], [4.659, 7.552, -10.473], [1.553, 7.552, -10.473], [4.657, 5.555, -10.387], [1.552, 5.554, -10.387], [4.658, 2.45, -10.244], [1.552, 2.45, -10.244], [4.654, 0.614, -10.2], [1.548, 0.614, -10.2], [4.658, 8.024, -8.597], [1.552, 8.024, -8.597], [1.552, 5.008, -8.505], [4.658, 5.008, -8.505], [1.552, 3.115, -8.504], [4.658, 3.115, -8.504], [4.657, 9.918, -8.456], [1.551, 9.918, -8.456], [3.105, 7.469, -7.661], [6.211, 7.469, -7.661], [-0.001, 5.578, -7.64], [3.105, 5.578, -7.64], [-0.002, 0.593, -7.597], [3.104, 0.593, -7.597], [3.105, 2.499, -7.6], [6.211, 2.499, -7.6], [3.106, 0.005, -5.807], [3.106, 8.054, -5.854], [3.106, 4.992, -5.822], [3.106, 3.095, -5.828], [6.212, 0.005, -5.807], [6.212, 8.054, -5.854], [6.212, 4.992, -5.822], [6.212, 3.095, -5.828], [1.553, 7.475, -4.931], [1.553, 5.576, -4.931], [1.553, 2.501, -4.931], [1.553, 0.602, -4.931], [4.659, 7.475, -4.931], [4.659, 5.576, -4.931], [4.659, 2.501, -4.931], [4.659, 0.602, -4.931], [4.659, 0.014, -3.138], [4.659, 8.062, -3.138], [4.659, 4.988, -3.138], [4.659, 3.089, -3.138], [1.553, 0.014, -3.138], [1.553, 8.062, -3.138], [1.553, 4.988, -3.138], [1.553, 3.089, -3.138], [3.106, 7.475, -2.242], [3.106, 5.576, -2.242], [3.106, 2.501, -2.242], [3.106, 0.602, -2.242], [6.212, 7.475, -2.242], [6.212, 5.576, -2.242], [6.212, 2.501, -2.242], [6.212, 0.602, -2.242], [6.212, 0.014, -0.448], [6.212, 8.062, -0.448], [6.212, 4.988, -0.448], [6.212, 3.089, -0.448], [3.106, 0.014, -0.448], [3.106, 8.062, -0.448], [3.106, 4.988, -0.448], [3.106, 3.089, -0.448], [4.659, 7.475, 0.448], [4.659, 5.576, 0.448], [4.659, 2.501, 0.448], [4.659, 0.602, 0.448], [1.553, 7.475, 0.448], [1.553, 5.576, 0.448], [1.553, 2.501, 0.448], [1.553, 0.602, 0.448], [1.553, 0.014, 2.242], [1.553, 8.062, 2.242], [1.553, 4.988, 2.242], [1.553, 3.089, 2.242], [4.659, 0.014, 2.242], [4.659, 8.062, 2.242], [4.659, 4.988, 2.242], [4.659, 3.089, 2.242], [6.212, 7.475, 3.138], [6.212, 5.576, 3.138], [6.212, 2.501, 3.138], [6.212, 0.602, 3.138], [3.106, 7.475, 3.138], [3.106, 5.576, 3.138], [3.106, 2.501, 3.138], [3.106, 0.602, 3.138], [3.106, 0.014, 4.931], [3.106, 8.062, 4.931], [3.106, 4.988, 4.931], [3.106, 3.089, 4.931], [6.212, 0.014, 4.931], [6.212, 8.062, 4.931], [6.212, 4.988, 4.931], [6.212, 3.089, 4.931], [1.553, 7.467, 5.807], [1.552, 5.568, 5.853], [1.553, 2.506, 5.821], [1.553, 0.608, 5.829], [4.659, 7.467, 5.807], [4.658, 5.568, 5.853], [4.659, 2.506, 5.821], [4.658, 0.608, 5.829], [1.554, 9.96, 7.602], [4.66, 9.96, 7.602], [4.661, 8.055, 7.598], [1.555, 8.055, 7.598], [4.661, 3.094, 7.638], [1.555, 3.094, 7.638], [1.554, 4.986, 7.658], [4.659, 4.986, 7.658], [0.002, 7.436, 8.458], [3.108, 7.436, 8.458], [3.106, 0.63, 8.508], [0.0, 0.63, 8.508], [0.002, 2.522, 8.502], [3.108, 2.522, 8.502], [3.106, 5.542, 8.593], [6.212, 5.542, 8.593], [0.006, 8.078, 10.204], [3.112, 8.078, 10.204], [3.107, 9.916, 10.252], [0.001, 9.916, 10.252], [3.11, 3.071, 10.382], [0.004, 3.071, 10.382], [3.106, 5.067, 10.464], [-0.0, 5.067, 10.464], [4.665, 7.636, 11.119], [1.56, 7.636, 11.119], [1.558, 2.289, 11.117], [4.664, 2.289, 11.117], [4.658, 0.419, 11.203], [1.552, 0.419, 11.203], [1.551, 5.772, 11.296], [4.657, 5.772, 11.296], [3.092, 8.004, 13.204], [-0.014, 8.004, 13.204], [4.646, 9.814, 13.411], [1.54, 9.814, 13.411], [3.091, 1.482, 13.502], [6.197, 1.482, 13.502], [1.539, 6.186, 13.469], [4.645, 6.186, 13.469], [-0.014, 4.618, 13.575], [3.092, 4.618, 13.575], [4.644, 3.068, 13.84], [1.538, 3.068, 13.84], [6.196, 8.019, 15.579], [3.09, 8.019, 15.579], [3.089, 1.276, 15.797], [6.195, 1.276, 15.797], [4.642, 9.648, 15.638], [1.536, 9.648, 15.638], [6.196, 4.803, 15.834], [3.09, 4.803, 15.834], [1.536, 6.382, 15.676], [4.642, 6.382, 15.676], [4.644, 3.03, 15.835], [1.538, 3.03, 15.835], [1.536, 6.394, 17.921], [6.193, 8.025, 17.914], [1.534, 3.019, 17.988], [6.193, 4.699, 17.985], [1.535, 9.65, 17.892], [6.193, 1.365, 18.015], [4.642, 6.394, 17.921], [3.088, 8.025, 17.914], [4.64, 3.019, 17.988], [3.087, 4.699, 17.985], [4.641, 9.65, 17.892], [3.087, 1.365, 18.015], [6.193, 4.694, 20.165], [4.639, 6.37, 20.113], [6.194, 1.348, 20.25], [4.64, 3.027, 20.192], [6.193, 8.047, 20.21], [4.64, 9.666, 20.205], [3.087, 4.694, 20.165], [1.533, 6.37, 20.113], [3.088, 1.348, 20.25], [1.534, 3.027, 20.192], [3.087, 8.047, 20.21], [1.534, 9.666, 20.205]]}, "structure_relaxed_in_r2scan": {"lattice_angstrom": [[6.212, 0.0, 0.0], [0.0, 9.947, 0.0], [-0.052, -0.82, 38.108]], "species": ["C", "C", "C", "C", "Ta", "Ta", "C", "C", "Ta", "Ta", "Ta", "Ta", "Ta", "Ta", "C", "C", "Ta", "Ta", "C", "C", "Ta", "Ta", "C", "C", "N", "N", "N", "N", "Al", "Al", "Al", "Al", "Al", "Al", "N", "N", "Al", "Al", "N", "N", "N", "N", "Al", "Al", "N", "N", "Al", "Al", "Al", "Al", "N", "N", "N", "N", "Al", "Al", "Al", "N", "Al", "N", "Al", "N", "Al", "N", "Al", "N", "Al", "N", "Al", "N", "Al", "N", "Al", "N", "Al", "N", "Al", "N", "Al", "N", "Al", "N", "Al", "N", "Al", "N", "Al", "N", "Al", "N", "Al", "N", "Al", "N", "Al", "N", "Al", "N", "Al", "N", "Al", "N", "Al", "N", "Al", "N", "Al", "N", "Al", "N", "Al", "N", "Al", "N", "Al", "N", "Al", "N", "Al", "N", "Al", "N", "Al", "N", "Al", "N", "Al", "N", "Al", "N", "Al", "N", "Al", "N", "Al", "N", "Al", "Al", "N", "N", "N", "N", "Al", "Al", "Al", "Al", "N", "N", "Al", "Al", "N", "N", "N", "N", "Al", "Al", "N", "N", "Al", "Al", "Al", "Al", "Al", "Al", "N", "N", "N", "N", "C", "C", "Ta", "Ta", "C", "C", "Ta", "Ta", "C", "C", "Ta", "Ta", "Ta", "Ta", "Ta", "Ta", "C", "C", "Ta", "Ta", "C", "C", "C", "C", "Ta", "C", "Ta", "C", "Ta", "C", "Ta", "C", "Ta", "C", "Ta", "C", "Ta", "C", "Ta", "C", "Ta", "C", "Ta", "C", "Ta", "C", "Ta", "C"], "cartesian_positions_angstrom": [[6.239, 5.481, -15.816], [3.133, 5.481, -15.816], [3.134, 8.836, -15.654], [6.24, 8.836, -15.654], [4.686, 7.27, -15.818], [1.58, 7.27, -15.818], [6.24, 2.124, -15.619], [3.134, 2.124, -15.619], [1.58, 3.696, -15.771], [4.686, 3.696, -15.771], [1.585, 0.518, -15.524], [4.691, 0.518, -15.524], [6.241, 5.511, -13.816], [3.135, 5.511, -13.816], [1.578, 7.06, -13.574], [4.684, 7.06, -13.574], [3.127, 8.527, -13.456], [6.233, 8.527, -13.456], [1.577, 3.926, -13.527], [4.683, 3.926, -13.527], [6.229, 2.422, -13.409], [3.124, 2.423, -13.409], [1.601, 0.512, -13.268], [4.707, 0.512, -13.268], [6.218, 8.258, -11.278], [3.112, 8.258, -11.278], [3.108, 2.941, -11.174], [6.214, 2.941, -11.174], [-0.002, 4.814, -11.126], [3.104, 4.814, -11.126], [-0.011, 0.177, -11.163], [3.095, 0.177, -11.163], [4.663, 7.549, -10.463], [1.557, 7.549, -10.463], [4.658, 5.577, -10.352], [1.552, 5.577, -10.352], [4.66, 2.46, -10.266], [1.554, 2.46, -10.266], [4.65, 0.62, -10.226], [1.544, 0.62, -10.226], [4.66, 8.035, -8.578], [1.554, 8.035, -8.578], [1.553, 5.01, -8.511], [4.659, 5.01, -8.511], [1.553, 3.113, -8.499], [4.659, 3.113, -8.499], [4.656, 9.929, -8.489], [1.55, 9.929, -8.489], [3.107, 7.475, -7.66], [6.213, 7.475, -7.66], [0.0, 5.581, -7.625], [3.106, 5.581, -7.625], [-0.002, 0.595, -7.602], [3.104, 0.595, -7.602], [3.106, 2.501, -7.612], [6.212, 2.501, -7.612], [3.106, 0.007, -5.82], [3.106, 8.056, -5.845], [3.106, 4.99, -5.829], [3.106, 3.092, -5.823], [6.212, 0.007, -5.821], [6.212, 8.056, -5.845], [6.212, 4.99, -5.829], [6.212, 3.092, -5.823], [1.553, 7.475, -4.931], [1.553, 5.576, -4.931], [1.553, 2.501, -4.931], [1.553, 0.602, -4.931], [4.659, 7.475, -4.931], [4.659, 5.576, -4.931], [4.659, 2.501, -4.931], [4.659, 0.602, -4.931], [4.659, 0.014, -3.138], [4.659, 8.062, -3.138], [4.659, 4.988, -3.138], [4.659, 3.089, -3.138], [1.553, 0.014, -3.138], [1.553, 8.062, -3.138], [1.553, 4.988, -3.138], [1.553, 3.089, -3.138], [3.106, 7.475, -2.242], [3.106, 5.576, -2.242], [3.106, 2.501, -2.242], [3.106, 0.602, -2.242], [6.212, 7.475, -2.242], [6.212, 5.576, -2.242], [6.212, 2.501, -2.242], [6.212, 0.602, -2.242], [6.212, 0.014, -0.448], [6.212, 8.062, -0.448], [6.212, 4.988, -0.448], [6.212, 3.089, -0.448], [3.106, 0.014, -0.448], [3.106, 8.062, -0.448], [3.106, 4.988, -0.448], [3.106, 3.089, -0.448], [4.659, 7.475, 0.448], [4.659, 5.576, 0.448], [4.659, 2.501, 0.448], [4.659, 0.602, 0.448], [1.553, 7.475, 0.448], [1.553, 5.576, 0.448], [1.553, 2.501, 0.448], [1.553, 0.602, 0.448], [1.553, 0.014, 2.242], [1.553, 8.062, 2.242], [1.553, 4.988, 2.242], [1.553, 3.089, 2.242], [4.659, 0.014, 2.242], [4.659, 8.062, 2.242], [4.659, 4.988, 2.242], [4.659, 3.089, 2.242], [6.212, 7.475, 3.138], [6.212, 5.576, 3.138], [6.212, 2.501, 3.138], [6.212, 0.602, 3.138], [3.106, 7.475, 3.138], [3.106, 5.576, 3.138], [3.106, 2.501, 3.138], [3.106, 0.602, 3.138], [3.106, 0.014, 4.931], [3.106, 8.062, 4.931], [3.106, 4.988, 4.931], [3.106, 3.089, 4.931], [6.212, 0.014, 4.931], [6.212, 8.062, 4.931], [6.212, 4.988, 4.931], [6.212, 3.089, 4.931], [1.553, 7.468, 5.821], [1.553, 5.57, 5.845], [1.553, 2.503, 5.828], [1.553, 0.605, 5.823], [4.659, 7.468, 5.821], [4.659, 5.57, 5.845], [4.659, 2.503, 5.828], [4.659, 0.605, 5.823], [1.553, 9.961, 7.613], [4.659, 9.961, 7.613], [4.661, 8.056, 7.603], [1.555, 8.056, 7.603], [4.659, 3.095, 7.625], [1.553, 3.095, 7.625], [1.552, 4.989, 7.66], [4.658, 4.989, 7.66], [0.002, 7.444, 8.49], [3.108, 7.444, 8.49], [3.106, 0.626, 8.501], [-0.0, 0.626, 8.501], [0.0, 2.523, 8.509], [3.106, 2.523, 8.509], [3.105, 5.548, 8.578], [6.211, 5.548, 8.578], [0.008, 8.082, 10.227], [3.114, 8.082, 10.227], [3.106, 9.922, 10.27], [-0.0, 9.922, 10.27], [3.107, 3.091, 10.349], [0.001, 3.091, 10.349], [3.102, 5.061, 10.46], [-0.004, 5.061, 10.46], [4.67, 7.638, 11.164], [1.564, 7.638, 11.164], [1.555, 2.328, 11.125], [4.661, 2.328, 11.125], [4.657, 0.457, 11.177], [1.551, 0.457, 11.177], [1.548, 5.77, 11.276], [4.654, 5.77, 11.276], [3.062, 7.978, 13.264], [-0.044, 7.978, 13.264], [4.643, 9.872, 13.416], [1.537, 9.872, 13.416], [3.084, 1.422, 13.537], [6.19, 1.422, 13.537], [1.534, 6.033, 13.449], [4.64, 6.033, 13.449], [-0.023, 4.561, 13.569], [3.083, 4.561, 13.569], [4.632, 3.016, 13.818], [1.526, 3.016, 13.818], [6.182, 7.957, 15.523], [3.077, 7.957, 15.523], [3.081, 1.22, 15.774], [6.187, 1.22, 15.774], [4.634, 9.596, 15.629], [1.528, 9.596, 15.629], [6.187, 4.795, 15.818], [3.081, 4.795, 15.818], [1.527, 6.357, 15.651], [4.633, 6.357, 15.651], [4.634, 2.982, 15.82], [1.528, 2.982, 15.82], [1.528, 6.382, 17.903], [6.187, 7.993, 17.911], [1.529, 2.946, 17.978], [6.187, 4.656, 17.973], [1.528, 9.632, 17.87], [6.187, 1.317, 17.99], [4.634, 6.382, 17.903], [3.081, 7.993, 17.911], [4.635, 2.946, 17.978], [3.081, 4.656, 17.973], [4.634, 9.632, 17.87], [3.081, 1.317, 17.99], [6.186, 4.711, 20.128], [4.634, 6.342, 20.105], [6.188, 1.281, 20.223], [4.634, 2.992, 20.156], [6.188, 7.983, 20.226], [4.634, 9.631, 20.188], [3.08, 4.711, 20.128], [1.528, 6.342, 20.105], [3.082, 1.281, 20.223], [1.528, 2.992, 20.156], [3.082, 7.983, 20.226], [1.528, 9.631, 20.188]]}}], "notes_on_the_results": {"notes": ["the search could add or remove atoms at the chemical potentials given, as if from a reservoir, and the interface energy includes what that gained; had the two crystals been their only source, with pure elements left over, the same cells would give 2.78 J/m², or less if those elements reacted in turn"]}, "run_times": ["structure search with the learned potential PET-MAD, 2 runs (212 to 216 atoms): 906 to 1,297 s each on 16 vCPUs (AMD EPYC).", "r²SCAN relaxation in our DFT code, 2 runs (212 to 216 atoms): 200 to 278 s each on 16 vCPUs (AMD EPYC).", "r²SCAN single point in our DFT code (212 atoms): 961 s on 16 vCPUs (AMD EPYC).", "r²SCAN single point in our DFT code (216 atoms): 252 s on 16 vCPUs (Intel Xeon)."]}